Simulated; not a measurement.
{"title": "the dangling bond of (*Si)₃Si• taking Cl from CCl₄, on Si(111), with one H on each top Si atom", "sort": "a dangling bond's halogenation", "process": "chemical etching, by neutral molecules or atoms in a vacuum, with no ions, light or solvent", "equation": "(*Si)₃Si• + CCl₄(g) → (*Si)₃SiCl + CCl₃(g)", "notation": "A star marks an atom that is bound to the rest of the solid, a dot a dangling bond, and (g) one molecule or atom in the gas.", "surface": "Si(111), with one H on each top Si atom. On the reacting Si atom, H was taken off, which leaves a dangling bond.", "molecules": ["CCl₄, carbon tetrachloride"], "series": [{"series": "A dangling bond takes a halogen from a molecule (the surface: Si(111), with one H on each top Si atom; the site: 1; the atom's end groups: none; the atom's bonds to the solid: 3)", "what_changes": "the etchant", "here": "CCl₄"}, {"series": "A dangling bond takes a halogen from a molecule (the etchant: CCl₄; the atom's end groups: none; the atom's bonds to the solid: 3)", "what_changes": "the surface and its site", "here": "Si(111), with one H on each top Si atom; site 1; (*Si)₃Si"}], "method": {"slab": "The slab was cut from the bulk crystal, with 3 bilayers and an H-capped back. The lowest bilayer and its H are held. For this record DFT relaxed all but the 27 held atoms of the slab's 71 (Si₅₄H₁₇), in a periodic cell of 11.53 by 11.53 Å at 120° (1.15 nm²) that is 27.5 Å high. The cell's sides and the held atoms' places were set beforehand, with our DFT code, another plane-wave PAW code.", "dft": "Plane-wave PAW DFT in VASP 6.6.1, with a cutoff of 500 eV, a 2×2 mesh of k-points shifted from Γ by 0.5 and 0.5 of a step, Gaussian smearing of 0.01 eV and a dipole correction. Each gas is one molecule in a box, at the same cutoff. The PAW datasets are VASP's C_GW_new, Cl_h, H_GW and Si, whose projectors are applied in real space on slabs. Structures were converged on r²SCAN+rVV10's own forces, to 0.03 eV/Å unless a doubt says otherwise, by our optimiser, in which a learned potential only chooses the next point. Each energy is then a single point from a fresh start, with its total moment held at a whole number. Where a closed shell on a slab had orbitals that polarise easily, or a narrow gap, a start with opposed moments was tried too, and a triplet if that won, if the gap was narrow or, in r²SCAN+rVV10, if one atom had filled and empty levels close together. A molecule with a small gap was tried at other total moments. Other methods began from r²SCAN+rVV10's moments, and on a slab kept an open shell's total. The lowest state is given, and that search can miss a lower one. The values in HSE06-D3(BJ), rev-vdW-DF2 and RPBE are such single points on r²SCAN+rVV10's structures, and not those methods' own minima or saddles. RPBE has no dispersion term, so can put a state that dispersion binds, as it does a large adsorbed molecule, far too high. Short launches in RPBE start each run, seed its spins, and print the charges of r²SCAN+rVV10's orbitals, which they then hold still. Their energies and forces, of which VASP can warn, aren't used. HSE06's exact exchange is on VASP's coarser grid (PRECFOCK = Fast), which by an estimate puts about 1% of such cases off by 0.02 to 0.05 eV, or over 10% of a small value.", "search": "Paths were searched with the potential PET-MAD (PET-MAD-S 1.6, learned from r²SCAN without spin), with D3(BJ) added. From 1 choice of reacting atoms it relaxed 80 poses with the bonds half made, tried to climb from 14 of them to saddles, and drove the bonds from 10 other starts, and found 4 paths, repeats included. One of the lowest paths was then tried in DFT. A lower path, or another reaction altogether, may exist. Any barrier between the gas and the path's start wasn't searched for in DFT. Beside those counts, a second search from 32 new starts, with another learned potential, offered DFT two further paths. The lowest product was also sought by a second search, from new starts.", "clusters": "A value “on a cluster” is the slab's in HSE06-D3(BJ), plus the named method's less HSE06-D3(BJ)'s on CH9Cl4Si4, which is cut from each structure around the reacting atoms, with H on its 9 cut bonds. A gas is its own cluster. Those runs are PySCF's, all-electron and scalar-relativistic (X2C), with density fitting and no counterpoise correction. The functionals are in x2c-TZVPPall with added diffuse functions, and the VV10 and rVV10 terms are evaluated on densities that were converged without them. Whatever the cluster leaves out, such as most of a molecule's binding by dispersion, stays the hybrid's. As a test of the cut, the change from r²SCAN+rVV10 to HSE06-D3(BJ) in the reaction energy differs by 0.04 eV between cluster and slab, or 3% of that value. In six steps of deposition, ωB97M-V's values on a cluster lay a mean 0.07 eV (6%) from its values on the whole slab in our DFT code, mostly binding more, and 0.19 eV (25%) for one adsorption.", "zero_point_terms": "They are harmonic, from the vibrations of 9 atoms at and around the reacting bonds, with all the others held. DFT's are from central differences of 0.03 Å, which soften the turning of an X–H, so that a free H₂'s or HF's reads up to about 200i cm⁻¹. "}, "known_errors": ["For five abstractions of H from silanes and germane by H or Br atoms in the gas, whose measured activation energies are 0.03 to 0.22 eV, r²SCAN+rVV10 and HSE06-D3(BJ) gave no barrier, and CCSD(T) on r²SCAN+rVV10's paths was 67% too low, so all missed our mark. These checks, and any counts of repeated searches, are from calculations in our DFT code, another code. The quickest 26 of 28 steps that were searched afresh in both codes had the same sort of outcome, though in one a search found only a part of the path. Their r²SCAN+rVV10 barriers and other energies differed by a mean 0.018 eV (under 2%), and by at most 0.05 eV but for two reaction energies (0.13 and 0.28 eV), whose searches probably found different products. The other 2 weren't compared.", "In a random 44 steps with a whole barrier, a harder search from another seed moved that by a mean 0.04 eV (3%), and lowered no highest saddle by over 0.05 eV, but in two it found only a barrier 0.3 or 0.5 eV (5 or 48%) higher. Of eight with a partial or stray path, it lowered one by 1.05 eV (75% of those barriers' mean). Of 11 with no barrier, it gave a saddle in one. ", "Energies are electronic ones, extrapolated to no smearing, with no zero-point, thermal or entropy terms and no spin–orbit coupling. They hold for this slab and coverage, and the slab's size wasn't varied for this case."], "doubts": ["Semilocal DFT spreads an unpaired electron too widely, which usually lowers a radical's barriers, and can remove them."], "reacting_bonds": {"mechanism_searched": "The reacting Si atom takes Cl from the molecule, whose rest leaves as a radical.", "site_and_mechanism": "directly", "bonds_to_form": ["Si46–Cl73"], "bonds_to_break": ["Cl73–C72"]}, "outcome": "No barrier was found along this path. DFT followed it downhill to the reacted state. It starts 0.19 eV below the reactants apart, with the gas's nearest atom 3.7 Å from one of the surface's. The gas can also stay whole, as the adsorbed complex, and the barrier from that is unknown. The step's largest rise is from the path's end to the products apart.", "values": [{"quantity": "barrier from the path's start to its end", "definition": "No saddle was found, in r²SCAN+rVV10. The other methods didn't test that.", "eV": {"r²SCAN+rVV10": 0.0}}, {"quantity": "largest rise", "definition": "Each method's own largest rise from one state to a later one, between the reactants and the products, among the states that it calculated. In r²SCAN+rVV10 it's from the path's end to the products apart.", "eV": {"r²SCAN+rVV10": 0.26, "HSE06-D3(BJ)": 0.33, "rev-vdW-DF2": 0.27, "RPBE": 0.0, "ωB97M-V on a cluster": 0.32}, "agreement": "The slab's 3 methods with dispersion span 0.07 eV, or 27% of r²SCAN+rVV10's value.", "zero_point_term_to_add_eV": {"r²SCAN+rVV10": -0.01}}, {"quantity": "adsorption energy", "definition": "The energy of the adsorbed complex less that of the reactants apart. It's negative where the gas binds, before it reacts. Only places near the reacting sites were searched.", "eV": {"r²SCAN+rVV10": -0.38, "HSE06-D3(BJ)": -0.48, "rev-vdW-DF2": -0.41, "RPBE": 0.24, "ωB97M-V on a cluster": -0.44}, "agreement": "The slab's 3 methods with dispersion agree on the sign, and span 0.10 eV, or 26% of r²SCAN+rVV10's value. RPBE, without dispersion, has the opposite sign to r²SCAN+rVV10.", "zero_point_term_to_add_eV": {"r²SCAN+rVV10": 0.01}}, {"quantity": "reaction energy", "definition": "The energy of the products apart less that of the reactants apart. It's negative where the step releases energy. The surface after was relaxed from this path's end, and may not be in its lowest form.", "eV": {"r²SCAN+rVV10": -1.48, "HSE06-D3(BJ)": -1.43, "rev-vdW-DF2": -1.3, "RPBE": -1.28, "ωB97M-V on a cluster": -1.41}, "agreement": "The slab's 3 methods with dispersion agree on the sign, and span 0.18 eV, or 12% of r²SCAN+rVV10's value. RPBE, without dispersion, has the same sign as r²SCAN+rVV10.", "zero_point_term_to_add_eV": {"r²SCAN+rVV10": -0.01}}, {"quantity": "reaction energy before anything leaves", "definition": "The energy of the path's end less that of the reactants apart.", "eV": {"r²SCAN+rVV10": -1.74, "HSE06-D3(BJ)": -1.76, "rev-vdW-DF2": -1.57, "RPBE": -1.1, "ωB97M-V on a cluster": -1.72}, "agreement": "The slab's 3 methods with dispersion agree on the sign, and span 0.19 eV, or 11% of r²SCAN+rVV10's value. RPBE, without dispersion, has the same sign as r²SCAN+rVV10.", "zero_point_term_to_add_eV": {"r²SCAN+rVV10": 0.0}}, {"quantity": "desorption energy of what leaves", "definition": "The energy of the products apart less that of the path's end. It includes the surface's relaxation afterwards, and no barrier to it was searched for.", "eV": {"r²SCAN+rVV10": 0.26, "HSE06-D3(BJ)": 0.33, "rev-vdW-DF2": 0.27, "RPBE": -0.18, "ωB97M-V on a cluster": 0.32}, "agreement": "The slab's 3 methods with dispersion agree on the sign, and span 0.07 eV, or 27% of r²SCAN+rVV10's value. RPBE, without dispersion, has the opposite sign to r²SCAN+rVV10.", "zero_point_term_to_add_eV": {"r²SCAN+rVV10": -0.01}}], "notes": ["A separate search over sites and conformers found no product of this equation alone that lies more than 0.05 eV below this path's."], "states": {"about": "All of these are r²SCAN+rVV10's, unless a key names another method. An atom's number is its place in the cell, and a bonded neighbour is any atom within about 1.3 times the sum of the covalent radii, which at a saddle can be a mere contact. Energies count from the surface before the step, with any arriving gas far away. An atom's moment is that within its Voronoi cell. A slab's gap and edges are those of the whole thin slab at its k-points, surface states and underside included, so they aren't the material's own. Those points omit Γ, so they can overstate even the slab's gap, and serve only to compare states. Where a molecule has no bound empty level, its LUMO is a state of its box. The dipole is the whole cell's, and is positive where its positive end is on top. Bader's charges are left out where their basins were doubtful, and on a slab with covalent bonds between like atoms, where their signs can mislead. Hirshfeld's are on another scale, and are usually several times smaller. ", "in_order": [{"state": "the surface before the step", "is": "a minimum", "bonded_neighbours_Å": {"Si46": "Si45 2.33, Si37 2.33, Si43 2.33"}, "hirshfeld_charges_e": {"Si46": 0.02}, "moments_muB": {"cell": 1.0, "Si46": 0.67}, "gap_eV": {"r²SCAN+rVV10": 1.1, "HSE06-D3(BJ)": 1.49}, "band_edges_from_the_vacuum_eV": {"r²SCAN+rVV10": {"highest_filled": -5.06, "lowest_empty": -3.96}, "HSE06-D3(BJ)": {"highest_filled": -5.3, "lowest_empty": -3.8}}, "dipole_e_Å": -0.01}, {"state": "the arriving gas", "is": "a molecule of CCl₄", "lengths_Å": {"Cl73–C72": 1.77}, "bonded_neighbours_Å": {"C72": "Cl76 1.77, Cl75 1.77, Cl73 1.77, Cl74 1.77", "Cl73": "C72 1.77"}, "hirshfeld_charges_e": {"C72": 0.11, "Cl73": -0.03}, "homo_lumo_gap_eV": {"r²SCAN+rVV10": 5.34, "HSE06-D3(BJ)": 6.58}}, {"state": "the adsorbed complex", "is": "a minimum off the path, the lowest that was found with the gas whole, which may lie at another site", "energy_eV": -0.38, "lengths_Å": {"Cl73–C72": 1.77, "Cl74–H65": 2.84, "Cl75–H69": 2.84}, "bonded_neighbours_Å": {"H65": "Si48 1.50", "H69": "Si52 1.50", "C72": "Cl76 1.77, Cl73 1.77, Cl75 1.77, Cl74 1.77", "Cl73": "C72 1.77", "Cl74": "C72 1.77", "Cl75": "C72 1.77"}, "hirshfeld_charges_e": {"H65": -0.08, "H69": -0.08, "C72": 0.11, "Cl73": 0.01, "Cl74": 0.01, "Cl75": 0.01}, "moments_muB": {"cell": 1.0, "Si46": 0.63}, "gap_eV": {"r²SCAN+rVV10": 1.14, "HSE06-D3(BJ)": 1.51}, "dipole_e_Å": 0.03}, {"state": "the path's start", "is": "no minimum, but the point from which DFT's free relaxation began, as the potential's search placed it", "energy_eV": -0.19, "lengths_Å": {"Si46–Cl73": 3.7, "Cl73–C72": 1.78}}, {"state": "the path's end", "is": "a minimum", "energy_eV": -1.74, "lengths_Å": {"Si46–Cl73": 2.09, "Cl73–C72": 3.57}, "bonded_neighbours_Å": {"Si46": "Cl73 2.09, Si45 2.34, Si37 2.34, Si43 2.35", "C72": "Cl76 1.71, Cl75 1.71, Cl74 1.71", "Cl73": "Si46 2.09"}, "hirshfeld_charges_e": {"Si46": 0.09, "C72": 0.03, "Cl73": -0.1}, "moments_muB": {"cell": 1.0, "C72": 0.67, "Cl76": 0.11, "Cl75": 0.11}, "gap_eV": {"r²SCAN+rVV10": 1.42, "HSE06-D3(BJ)": 1.85}, "dipole_e_Å": -0.1}, {"state": "the surface after the step", "is": "a minimum", "lengths_Å": {"Si46–Cl73": 2.09}, "bonded_neighbours_Å": {"Si46": "Cl73 2.09, Si37 2.34, Si45 2.34, Si43 2.35", "Cl73": "Si46 2.09"}, "hirshfeld_charges_e": {"Si46": 0.09, "Cl73": -0.1}, "gap_eV": {"r²SCAN+rVV10": 1.42, "HSE06-D3(BJ)": 1.85}, "band_edges_from_the_vacuum_eV": {"r²SCAN+rVV10": {"highest_filled": -5.25, "lowest_empty": -3.83}, "HSE06-D3(BJ)": {"highest_filled": -5.5, "lowest_empty": -3.66}}, "dipole_e_Å": -0.13}, {"state": "the leaving gas", "is": "a molecule of CCl₃", "bonded_neighbours_Å": {"C72": "Cl76 1.71, Cl75 1.71, Cl74 1.71"}, "hirshfeld_charges_e": {"C72": 0.02}, "moments_muB": {"molecule": 1.0, "C72": 0.68, "Cl74": 0.11, "Cl75": 0.11, "Cl76": 0.11}, "homo_lumo_gap_eV": {"r²SCAN+rVV10": 2.53, "HSE06-D3(BJ)": 3.22}}]}, "structures": {"about": "Positions in Å of the reacting groups and the atoms that hold them, with the vacuum along +z. The minima and saddles are r²SCAN+rVV10's. The slab is periodic in its plane, so two bonded atoms may be printed a cell apart.", "the path's start": "Si37 5.78 5.55 13.77; Si43 1.91 5.55 13.77; Si45 3.85 2.20 13.77; Si46 3.85 4.43 14.43; C72 3.16 4.57 19.75; Cl73 3.71 4.13 18.11; Cl74 3.60 6.25 20.08; Cl75 3.92 3.50 20.94; Cl76 1.40 4.38 19.83", "the path's end": "Si37 5.78 5.55 13.76; Si43 1.92 5.55 13.76; Si45 3.85 2.20 13.76; Si46 3.85 4.43 14.48; C72 3.73 7.45 18.43; Cl73 3.85 4.41 16.57; Cl74 3.74 9.13 18.08; Cl75 5.16 6.79 19.07; Cl76 2.25 6.79 18.97"}, "run_times": ["search for the step's paths with the learned potential PET-MAD and D3(BJ) (76 atoms): 1,322 s on 16 vCPUs (AMD EPYC).", "starts for a second search with the learned potential PET-MAD and D3(BJ) (76 atoms): 208 s on 8 vCPUs (AMD EPYC).", "searches for saddles and their ends with a learned potential, and not DFT (76 atoms): 37 s on one shared H100.", "single points on a second search's paths with the learned potential PET-MAD and D3(BJ) (76 atoms): 93 s on 4 vCPUs (AMD EPYC).", "search for the lowest product with the learned potential PET-MAD and D3(BJ) (76 atoms): 113 s on 16 vCPUs (AMD EPYC).", "first guesses at the step's saddles with the learned potential PET-MAD and D3(BJ) (76 atoms): 252 s on 16 vCPUs (AMD EPYC).", "relaxations with a learned potential, and not DFT (72 atoms): 9 s on one shared H100.", "checks of the proposed structures with the learned potential PET-MAD and D3(BJ) (76 atoms): 25 s on 8 vCPUs (AMD EPYC).", "single points of a molecule or a capped cluster in HSE06-D3(BJ), ωB97M-V, r²SCAN+rVV10, in a triple-zeta basis, in PySCF, 6 runs (4 to 18 atoms): 44 to 496 s each on 8 vCPUs (Intel Xeon)."]}